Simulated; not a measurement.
{"formula": "Al(OH)2Br·2H2O", "space_group": "C2/c", "property": "spin–orbit splittings at the band edges", "method": {"name": "r²SCAN with spin–orbit coupling", "program": "dft", "known_error": "In our tests on 11 semiconductors with no atom heavier than tellurium, r²SCAN's split-off energies were typically 5% under the measured ones (in Carrier and Wei, arXiv:cond-mat/0403409), while its gaps are usually too narrow, and its spin splittings have had only one test against measurement (Sakano et al., arXiv:1205.3005)."}, "notes": ["The bands, and so the gap, were made self-consistent with spin–orbit coupling, with no atom moved.", "The crystal has an inversion, which with time reversal keeps every level twofold, so no band's spins are split.", "The remaining notes are on the crystal's structure and ground state.", "The gap in r²SCAN+rVV10 is typically 20 to 30% too narrow, by our tests."], "structure": {"cell": {"a": 9.068, "b": 13.169, "c": 5.142, "beta": 122.93}, "sites": [["Al", "4e", 0, 0.0502, 0.25], ["O", "8f", 0.1312, 0.0403, 0.6764], ["O", "8f", 0.1448, 0.1639, 0.2708], ["H", "8f", 0.0902, 0.2162, 0.1094], ["H", "8f", 0.2387, 0.0741, 0.8272], ["H", "8f", 0.2424, 0.3507, 0.7038], ["Br", "4e", 0, 0.6553, 0.25]], "relaxed_in": "r²SCAN+rVV10", "starting_structure": "a calculated one from the Alexandria database"}, "values": {"r²SCAN_gap_without_the_coupling_eV": 5.55, "r²SCAN_gap_with_the_coupling_eV": 5.44, "valence_top_at": "Γ", "conduction_bottom_at": "Γ", "valence_spin_splitting_meV": 0, "valence_spin_splitting_coefficient_α_eV_Å": 0, "conduction_spin_splitting_meV": 0, "conduction_spin_splitting_coefficient_α_eV_Å": 0}, "ground_state": {"method": "r²SCAN+rVV10", "program": "dft", "energy_above_hull_meV_per_atom": 3, "magnetic_order": "none"}, "notes_on_the_results": {"notes": ["Without the coupling, neither edge is a threefold level that lies clear of the other bands, so no split-off energy is given."]}, "run_times": {"this_property": ["r²SCAN single point (24 atoms, 45 k-points): 12 s on 4 vCPUs (Intel Xeon).", "r²SCAN single point (24 atoms, 160 k-points): 10 s on 16 vCPUs (Intel Xeon).", "r²SCAN single point with band energies (24 atoms, 45 k-points, bands at 94 k-points): 6 s on 16 vCPUs (Intel Xeon).", "r²SCAN single point with band energies, 2 runs (24 atoms, 45 k-points): 9 s (bands at 17 k-points) and 11 s (bands at 15 k-points) on 4 vCPUs (Intel Xeon).", "r²SCAN+SOC single point with band energies (24 atoms, 45 k-points, with a search for the band edges over many further k-points): 10 s on 16 vCPUs (Intel Xeon).", "Together these used 9.1 vCPU-minutes."]}}